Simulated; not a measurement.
{"formula": "YRuIrGe2", "space_group": "I-4m2", "property": "Bader charges", "method": {"name": "r²SCAN, with Bader's analysis of the density", "program": "our DFT code", "known_error": "In our tests on over 100 crystals, our DFT code's and VASP's mean charges of an element differed by 0.01 e in the median, and by about 0.3 e at most, in perchlorates, where our DFT code's match a calculation with all the electrons."}, "notes": ["A Bader charge is not an oxidation state: in a salt it's usually smaller, and in an alloy it also counts how the atoms share the space.", "Our own script averages the atoms' charges, and gives any maximum of the density on a bond between two like atoms of a non-metal or metalloid to those atoms.", "Electrons between the atoms, as in an electride, count as an atom's unless the density has a maximum there.", "The values leave out spin–orbit coupling."], "structure": {"cell": {"a": 4.193, "c": 9.994}, "sites": [["Y", "2a", 0, 0, 0], ["Ru", "2c", 0, 0.5, 0.25], ["Ir", "2d", 0, 0.5, 0.75], ["Ge", "4e", 0, 0, 0.3739]], "relaxed_in": "r²SCAN", "starting_structure": "a calculated one from the Alexandria database"}, "values": {"mean_charges_e": {"Y": 1.8, "Ru": -0.57, "Ir": -1.13, "Ge": -0.05}, "mean_basin_volumes_Å3": {"Y": 15.3, "Ru": 18.6, "Ir": 21.6, "Ge": 16.1}}, "ground_state": {"method": "r²SCAN", "program": "our DFT code", "energy_above_hull_meV_per_atom": 0, "magnetic_order": "none"}, "run_times": {"this_property": ["Our DFT code, r²SCAN single point with Bader charges (5 atoms, 972 k-points): 19 s on 4 vCPUs (AMD EPYC)."]}}